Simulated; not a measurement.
{"formula": "Ti5NbC4", "space_group": "C2/m", "property": "Bader charges", "method": {"name": "r²SCAN, with Bader's analysis of the density", "program": "our DFT code", "known_error": "In our tests on over 100 crystals, our DFT code's and VASP's mean charges of an element differed by 0.01 e in the median, and by about 0.3 e at most, in perchlorates, where our DFT code's match a calculation with all the electrons."}, "notes": ["Sites are numbered by element in the order of the structure's list, and are given only where an element's atoms differ by 0.05 e or more.", "A Bader charge is not an oxidation state: in a salt it's usually smaller, and in an alloy it also counts how the atoms share the space.", "Our own script averages the atoms' charges, and gives any maximum of the density on a bond between two like atoms of a non-metal or metalloid to those atoms.", "Electrons between the atoms, as in an electride, count as an atom's unless the density has a maximum there."], "caution": "The crystal's structure or ground state is in some doubt; see the notes after the results.", "values": {"mean_charges_e": {"Ti": 1.28, "Nb": 1.79, "C": -2.05}, "charges_of_unlike_sites_e": {"Ti1": 1.31, "Ti2": 1.13, "Ti3": 1.41, "C1": -2.08, "C2": -2.01}, "mean_basin_volumes_Å3": {"Ti": 11.9, "Nb": 10.8, "C": 13.2}}, "structure": {"cell": {"a": 13.296, "b": 3.105, "c": 6.167, "beta": 104.83}, "sites": [["Ti", "2a", 0, 0, 0], ["Ti", "4i", 0.3331, 0, 0.1782], ["Ti", "4i", 0.335, 0, 0.6469], ["Nb", "2c", 0, 0, 0.5], ["C", "4i", 0.1723, 0, 0.5949], ["C", "4i", 0.4966, 0, 0.2393]], "relaxed_in": "r²SCAN", "starting_structure": "a calculated one from the Alexandria database"}, "ground_state": {"method": "r²SCAN", "program": "our DFT code", "energy_above_hull_meV_per_atom": 75, "magnetic_order": "ferromagnetic", "kind_of_order_is_decided_in_this_method": false}, "notes_on_the_results": {"notes": ["The remaining notes are on the crystal's structure and ground state.", "The magnetic order is undecided, since the lowest states are too close to rank with confidence. DFT often gives a metal weak moments that the real one lacks, so this one's may not be real."]}, "run_times": {"this_property": ["Our DFT code, r²SCAN single point with Bader charges (10 atoms, 756 k-points, spin-polarised): 49 s on 16 vCPUs (AMD EPYC)."]}}